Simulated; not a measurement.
{"step": "CH2C* + O* → CHC* + OH*", "face": "Pt(111)", "about": "Part of a network of reactions for the thermal atomic layer deposition of Pt on itself. The slab was cut from the crystal at rev-vdW-DF2's lattice (a = 3.954 Å), and is 6.8 Å thick, with its lowest 50% of atoms held. In rev-vdW-DF2's tests of this slab with Cl, CO and an adatom, a finer k-mesh than the energies' moved an energy of adsorption by up to 0.02 eV (1.5%), a wider cell (where the site was the same) by 0.03 eV (1.7%), and more held layers by 0.04 eV (2.7%), where the percentages are of those energies' mean size.", "method": "Plane-wave PAW DFT in our DFT code. rev-vdW-DF2 made the structures and vibrations, from starts that learned potentials proposed, and r²SCAN+rVV10, optB88-vdW and RPBE are single points on those structures. optB88-vdW is close kin to rev-vdW-DF2, so their agreement shows little, and RPBE has no dispersion, so it binds large fragments too weakly. A star marks what is adsorbed. Each fragment is alone in its cell on a clean face, where a film that grows is crowded and rough. Energies are electronic, with no zero-point energy unless they say so. The slab is Pt76, with its lowest 38 atoms held, in a cell of 1.29 nm² by 22.5 Å, with a dipole correction. Its k-mesh is 2×2 shifted for structures and 3×3 shifted for energies, which are extrapolated from a Gaussian smearing of 0.2 eV. Each energy had a search for lower electronic states. rev-vdW-DF2's also tested for a magnet, and the other methods have spin only where it found one. Wavenumbers are with the slab held still, so by the reduced mass the stretch of a bond to one of its atoms is too low, by up to about half where that atom is much the lighter. Reactants and products are each at their lowest found, and apart, from runs that aren't among those timed here. Atoms count as bonded within 1.22 times the sum of their covalent radii plus 0.1 Å, and hollows of different stacking aren't told apart.", "search": "The learned potential PET-MAD began 18 scans and 40 guesses with the bonds half made, and refined the lowest, which it also tried at 24 other places. Another learned potential climbed from 32 copies of the lowest tops. DFT tried 2 of the lowest paths, and a lower one may exist. Moves between sites and conformers are taken to be faster than the step. One calculator jumped between all these structures, which is the likely cause of any warning on its trajectory's energy.", "known_errors": ["Against 15 barriers of small molecules on Ru, Rh, Ir and NiAl, derived from measurements (three are those of functionals that match molecular beams, one of them RPBE), the mean absolute error was 0.41 eV (46% of the mean size) in rev-vdW-DF2, 0.50 (55%) in r²SCAN+rVV10, 0.35 (39%) in optB88-vdW and 0.16 (18%) in RPBE. On average rev-vdW-DF2 put the 7 from the gas 0.56 eV (77%) too low, the 5 splittings on the surface 0.29 eV (31%) too low and the 3 recombinations 0.28 eV (22%) too high. In rev-vdW-DF2, 29 differences between them of over 0.2 eV (0.87 on average) were 58% off, and 86% had the right sign. So rev-vdW-DF2 missed our pass mark (0.2 eV and 25%, with differences under 50% off and 85% right in sign). RPBE met it. Trends between faces are barely tested. No measured case had a halogen, a precursor or a large ligand, or was on Mo or a silicide.", "A random 162 steps were searched again on PET-MAD alone, about three times as hard and from another seed. In rev-vdW-DF2 its top was over 0.1 eV lower (about 14% of a typical barrier) in 24, and that much higher in 11. Only 10 of the lower ones were converged saddles that lead to the products, and those were at most 0.5 eV lower.", "As a test of the program alone, VASP made r²SCAN+rVV10 single points on the same structures for 1099 steps of smaller fragments without spin. Its barriers differed from our DFT code's by a mean 0.004 eV (0.6% of their mean size), and by at most 0.03."], "outcome": "The top is a saddle that was converged on DFT's forces, with a negative curvature along its mode. DFT relaxations from its two sides gave the structures before and after it. Those could stop at 0.05 eV/Å, so either may be a shelf and no true minimum.", "top_above_the_reactants_eV": {"rev-vdW-DF2": 1.47, "r²SCAN+rVV10": 1.62, "optB88-vdW": 1.5, "RPBE": 1.48, "range": "0.15 eV, 10% of their mean size (0.15 eV without RPBE)"}, "reaction_energy_eV": {"rev-vdW-DF2": 0.9, "r²SCAN+rVV10": 0.91, "optB88-vdW": 0.96, "RPBE": 0.93, "range": "0.06 eV, 6% of their mean size (0.06 eV without RPBE)", "signs": "agree"}, "rates": {"about": "By transition-state theory, at kT/h over the highest in free energy of the top and the two sides, with no tunnelling, diffusion or count of equivalent paths. Where two fragments meet, a constant is per site, and is to be multiplied by both coverages. The adsorbate's atoms vibrate harmonically on a rigid slab, with imaginary modes and those under 50 cm⁻¹ raised to that, which understates the entropy of what is loosely bound.", "°C": [200, 300, 400], "forward": {"rev-vdW-DF2_zero_point_change_to_the_top_eV": -0.17, "rev-vdW-DF2_prefactor_over_the_top_at_300_°C_per_s": "1.0e+13", "log10_rate_constant_per_s": {"rev-vdW-DF2": [-0.9, 1.6, 3.3], "r²SCAN+rVV10": [-2.6, 0.2, 2.2], "optB88-vdW": [-1.2, 1.3, 3.1], "RPBE": [-1.0, 1.5, 3.3], "range": [1.7, 1.4, 1.1], "range_without_RPBE": [1.7, 1.4, 1.1]}}, "backward": {"rev-vdW-DF2_zero_point_change_to_the_top_eV": -0.12, "rev-vdW-DF2_prefactor_over_the_top_at_300_°C_per_s": "2.1e+12", "log10_rate_constant_per_s": {"rev-vdW-DF2": [7.5, 8.4, 8.9], "r²SCAN+rVV10": [6.0, 7.1, 7.9], "optB88-vdW": [7.9, 8.6, 9.2], "RPBE": [7.8, 8.6, 9.1], "range": [1.9, 1.5, 1.3], "range_without_RPBE": [1.9, 1.5, 1.3]}}}, "in_rev-vdW-DF2": {"apart": {"CH2C*": "C to 3 Pt; C to 1 Pt", "O*": "O to 3 Pt", "CHC*": "C to 3 Pt; C to 2 Pt", "OH*": "O to 2 Pt"}, "along_the_path": {"before": {"eV_against_the_top_on_the_structures_mesh": -0.98, "parting_C2–H3_Å": 1.09, "forming_H3–O5_Å": 3.06, "bonded": "C to 3 Pt; C to 1 Pt; O to 3 Pt"}, "top": {"eV_against_the_top_on_the_structures_mesh": 0.0, "parting_C2–H3_Å": 1.41, "forming_H3–O5_Å": 1.21, "bonded": "C to 3 Pt; C to 1 Pt; O to 2 Pt"}, "after": {"eV_against_the_top_on_the_structures_mesh": -0.47, "parting_C2–H3_Å": 2.93, "forming_H3–O5_Å": 0.98, "bonded": "C to 3 Pt; C to 2 Pt; O to 2 Pt"}}, "at_the_top": {"bonds_to_the_slab_Å": {"C1–Pt(s)": [1.98, 2.04, 2.15], "C2–Pt(s)": [2.17], "O5–Pt(s)": [2.05, 2.09]}, "own_bonds_Å": {"C1–C2": 1.36, "C2–H4": 1.09, "H3–O5": 1.21}, "bader_charge_e": -0.71, "bader_charges_e": {"C1": -0.26, "C2": -0.21, "H3": 0.43, "H4": 0.11, "O5": -0.79}, "work_function_eV": {"clean": 5.95, "with_it": 5.76}, "d_band_centre_of_the_bonded_atoms_when_clean_eV": -2.18, "largest_move_of_a_slab_atom_Å": 0.24, "wavenumbers_cm-1": "1329i 227 292 317 394 433 442 453 557 733 898 1178 1298 1369 3062", "structure_Å": "C1 0.00 0.00 1.19; C2 -0.63 0.89 2.00; H3 -2.04 0.90 1.96; H4 -0.16 1.51 2.77; O5 -3.18 0.94 1.56; Pt(s) -0.58 -1.56 0.11; Pt(s) -0.82 1.54 -0.06; Pt(s) 1.74 0.17 0.13; Pt(s) -3.25 -0.43 0.03; Pt(s) -3.50 2.42 0.13"}}, "run_times": ["a search for a fragment's poses with the learned potential PET-MAD (80 atoms): 171 s on 16 vCPUs (Intel Xeon).", "a search for a step's saddles with the learned potential PET-MAD (81 atoms): 434 s on 16 vCPUs (AMD EPYC).", "rev-vdW-DF2 search for a saddle and its ends in our DFT code, with the learned potential PET-MAD choosing the steps (81 atoms): 1,072 s on 16 vCPUs (AMD EPYC).", "rev-vdW-DF2 relaxation of a slab in our DFT code (76 atoms): 85 s on 16 vCPUs (Intel Xeon).", "rev-vdW-DF2 single point on a slab in our DFT code, with a search for lower electronic states, 3 runs (76 to 81 atoms): 46 to 1,310 s each on 16 vCPUs (AMD EPYC, Intel Xeon).", "r²SCAN+rVV10 single point on a slab in our DFT code, with a search for lower electronic states, 2 runs (76 to 81 atoms): 208 to 325 s each on 16 vCPUs (AMD EPYC).", "optB88-vdW single point on a slab in our DFT code, with a search for lower electronic states, 2 runs (76 to 81 atoms): 71 to 177 s each on 16 vCPUs (AMD EPYC, Intel Xeon).", "RPBE single point on a slab in our DFT code, with a search for lower electronic states, 2 runs (76 to 81 atoms): 78 to 123 s each on 16 vCPUs (AMD EPYC, Intel Xeon).", "searches for saddles and their ends with a learned potential, and not DFT (81 atoms): 16 s on one shared H100.", "rev-vdW-DF2 force constants of an adsorbate by finite differences in our DFT code (81 atoms): 1,856 s on 16 vCPUs (Intel Xeon)."]}